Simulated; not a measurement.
{"series": "Guests making the same hops into vacancies of amorphous Ru₅₀Ti₅₀, in which only the guest changes", "guest": "B", "host": "amorphous Ru₅₀Ti₅₀", "what": "One B atom on a site of Ru or Ti, hopping into a vacancy of that site's element beside it. A real glass needn't diffuse by vacancies, which can close up, above all when it's warm.", "method": "Plane-wave PAW DFT in our DFT code, in neutral cells at the host's own lattice, with a Gaussian smearing of 0.1 eV and no vibrational terms. r²SCAN relaxed the atoms to about 0.025 eV/Å, and ran climbing-image elastic bands to 0.06, at the one k-point (¼, ¼, ¼) and without the program's default test that a top has only one unstable direction. Its energies are single points with a search for lower electronic states, on a shifted 2×2×2 mesh, with a smooth cutoff centred on 510 eV, and are extrapolated to no smearing. PBEsol and RPBE have the same structures, scaled to the host's volume in that functional, with no relaxation or search of their own, so a very low barrier can come out negative. They start from r²SCAN's state, or for a foreign guest from V to Ni afresh, with a moment on it.", "search": "The learned potential PET-MAD-S 1.6 tried 24 random vacancies, each with up to three of its nearest like atoms. 20 stayed open at both ends of a hop with a barrier, and each took its easiest such hop. r²SCAN ran 12 of them for the host's own atom, and these are among those that it confirmed. So they aren't a fair sample of all its sites, and probably favour that atom over a guest. A guest starts from that atom's band. The potential also relaxed three bowed paths for it, and r²SCAN ran the lowest that went another way, if that was about as low. Other neighbours' hops, and the vacancy's way back round the guest, weren't tried.", "definitions": "The substitution energy is that of exchanging a host atom for the guest, with both elements as reservoirs. It and the binding count from any lower state to which the host relaxed once its atom was put back (host_settled_by_eV). A vacancy's formation energy is against its own element too. The binding is positive where the guest makes the vacancy cheaper to form. The barrier is the path's top over its start. The activation over the host's own atom is the guest's barrier, less that atom's on the same hop and less the binding. An element's reference is its crystal, relaxed in each functional: α-rhombohedral B; hexagonal close-packed Ru; hexagonal close-packed Ti. A rate is (kT/h) exp(−barrier/kT), with that prefactor assumed, for a guest that is already at the start. It ignores the hop back, and so is no rate of diffusion. Neighbours lie within 0.45 Å of the sum of the two covalent radii. Charges and volumes are Bader's, and are null where the program warned of unstable basins at or beside the guest, and for Be, whose charges proved erratic. Moments are Hirshfeld's, and in a host that is otherwise no magnet a small one on the cell alone may be an artefact. atoms_near lists those within 3.6 Å of the guest, by their x, y and z from it in Å. band is at the one k-point, and gives each image's distance of the guest from its start in Å, and its energy in eV. Of the other bands, an unfinished one was usually stopped as too high, so its top is no saddle, and one to no well ends under 0.05 eV below its top. band's_warnings are the program's own codes. estimated_change_at_a_relaxed_volume_eV comes from the pressures and the bulk modulus, and isn't included in any value.", "lab_check": "This missed its check. In 14 cases in glasses of metals alone, changes between guests in the main method's mean activation over the host's own atom were set against those in measured activation energies of diffusion (Hahn et al., 1987; Dörner and Mehrer, 1991; Sharma et al., 1994; Faupel et al., 2003). They were off by a mean of 0.28 eV, or 99% of their measured size, and 3 of the 6 over 0.3 eV had the right sign. No barrier, binding, substitution energy or vacancy's energy was checked by itself.", "known_errors": "Sites differ, and one guest's barriers in one host scatter by a median 60% of their mean. A missed path leaves a barrier too high. Twice as many bowed paths from another seed moved 48 barriers by a mean of 0.000 eV (0.0% of their mean size). Going from the one k-point to the mesh moved 1309 barriers of voids and vacancies by a mean of 0.05 eV (5% of their mean size), and a 3×3×3 mesh then moved 16 voids' barriers by a mean of 0.02 eV (1% of their mean size). VASP's r²SCAN, on the same structures, differed from 23 barriers by a mean of 0.005 eV (0.5% of their mean size). The test of a top's order left 13 voids' barriers unchanged, 12 of them in metallic glasses. Three more, in trial cells of nitrides, gave no comparison, as the repeat found a lower start. No larger cell was tried.", "the_host": {"cells": "3 periodic cells with no surface, chosen from four or five for a low energy and no strong Bragg peak, though so small a cell can be partly ordered or demixed. Learned potentials quenched them from the melt (NEP89, under 1 GPa, at about 100 K/ps; PET-MAD-S 1.6 at about 100 and 2000 K/ps). The learned PET-MAD-S 1.6 annealed each briefly and kept whichever of 510 or more local disturbances, swaps of unlike atoms among them, lowered it, and r²SCAN relaxed it to about zero stress. Such a glass can still settle further, and a deposited film can be more porous, less pure or crystalline.", "atoms_in_a_cell": {"Ru": 50, "Ti": 50}, "in_r²SCAN_without_spin": {"density_g_cm3": 8.17, "one_cell's_rough_bulk_modulus_GPa": 200, "states_at_the_Fermi_level_per_eV_and_atom": 0.7, "mean_Bader_charges_e": {"Ru": -1.29, "Ti": 1.29}}}, "over_the_hops": {"on_Ru_sites": {"substitution_energy_eV": {"count": 3, "mean": {"r²SCAN": 0.56, "PBEsol": 0.45, "RPBE": 0.56}, "r²SCAN's_range": [0.41, 0.81], "r²SCAN's_standard_error": 0.12, "methods'_agreement_beyond_0.05_eV": {"on_each_member's_sign": {"agree": 3, "disagree": 0}, "on_each_pair's_order": {"agree": 2, "disagree": 0, "too_close_to_tell": 1}}}, "binding_to_the_vacancy_eV": {"count": 1, "mean": {"r²SCAN": -0.35, "PBEsol": -0.27, "RPBE": -0.26}, "methods'_agreement_beyond_0.05_eV": {"on_each_member's_sign": {"agree": 1, "disagree": 0}}}, "barrier_eV": {"count": 1, "mean": {"r²SCAN": 0.62, "PBEsol": 0.64, "RPBE": 0.6}, "methods'_agreement_beyond_0.05_eV": {"on_each_member's_sign": {"agree": 1, "disagree": 0}}}, "activation_over_the_host's_own_atom_eV": {"count": 1, "mean": {"r²SCAN": 0.22, "PBEsol": 0.22, "RPBE": 0.19}, "methods'_agreement_beyond_0.05_eV": {"on_each_member's_sign": {"agree": 1, "disagree": 0}}}}, "on_Ti_sites": {"substitution_energy_eV": {"count": 1, "mean": {"r²SCAN": 1.36, "PBEsol": 1.24, "RPBE": 1.28}, "methods'_agreement_beyond_0.05_eV": {"on_each_member's_sign": {"agree": 1, "disagree": 0}}}, "binding_to_the_vacancy_eV": {"count": 1, "mean": {"r²SCAN": 0.62, "PBEsol": 0.55, "RPBE": 0.6}, "methods'_agreement_beyond_0.05_eV": {"on_each_member's_sign": {"agree": 1, "disagree": 0}}}, "barrier_eV": {"count": 1, "mean": {"r²SCAN": 0.3, "PBEsol": 0.3, "RPBE": 0.29}, "methods'_agreement_beyond_0.05_eV": {"on_each_member's_sign": {"agree": 1, "disagree": 0}}}, "activation_over_the_host's_own_atom_eV": {"count": 1, "mean": {"PBEsol": -1.2, "RPBE": -1.22}, "methods'_agreement_beyond_0.05_eV": {"on_each_member's_sign": {"agree": 1, "disagree": 0}}}}}, "hops": [{"hop": 1, "cell": 1, "between_sites_of": "Ru", "no_barrier": "Beside this guest, a host atom (Ti) moved into the vacancy, so the guest doesn't make this hop.", "no_binding": "The vacancy didn't stay open beside this guest.", "substitution_energy_eV": {"r²SCAN": 0.47, "PBEsol": 0.31, "RPBE": 0.42}, "barrier_of_the_host's_own_atom_eV": {"r²SCAN": 0.7, "RPBE": 0.68}, "vacancy's_formation_energy_with_no_guest_eV": {"r²SCAN": 1.43, "RPBE": 1.22}, "in_r²SCAN": {"with_no_vacancy": {"distance_from_the_site_Å": 0.8, "neighbours": {"Ru": {"count": 3, "shortest_Å": 2.21, "mean_Å": 2.26}, "Ti": {"count": 5, "shortest_Å": 2.46, "mean_Å": 2.55}}, "charge_e": -1.05, "volume_Å³": 12.9, "moment_μB": 0.0}, "at_the_start": {"neighbours": {"Ru": {"count": 2, "shortest_Å": 2.37, "mean_Å": 2.38}, "Ti": {"count": 7, "shortest_Å": 2.31, "mean_Å": 2.55}}, "charge_e": -1.55, "volume_Å³": 14.9, "moment_μB": 0.0, "atoms_near": "Ti -0.30 -1.18 1.97; Ru 1.00 -2.15 -0.16; Ru 2.24 0.24 0.80; Ti 0.50 2.36 -0.16; Ti 1.79 -0.17 -1.67; Ti -1.01 0.89 -2.12; Ti -2.16 -1.44 -0.31; Ti -2.18 1.25 0.88; Ti 0.54 1.41 2.40; Ti -0.29 -2.14 -2.30"}}}, {"hop": 2, "cell": 1, "between_sites_of": "Ru", "barrier_eV": {"r²SCAN": 0.62, "PBEsol": 0.64, "RPBE": 0.6}, "end_over_start_eV": {"r²SCAN": -0.09, "PBEsol": -0.08, "RPBE": -0.11}, "substitution_energy_eV": {"r²SCAN": 0.41, "PBEsol": 0.33, "RPBE": 0.45}, "binding_to_the_vacancy_eV": {"r²SCAN": -0.35, "PBEsol": -0.27, "RPBE": -0.26}, "activation_over_the_host's_own_atom_eV": {"r²SCAN": 0.22, "PBEsol": 0.22, "RPBE": 0.19}, "barrier_of_the_host's_own_atom_eV": {"r²SCAN": 0.74, "PBEsol": 0.69, "RPBE": 0.67}, "vacancy's_formation_energy_with_no_guest_eV": {"r²SCAN": 1.45, "PBEsol": 1.38, "RPBE": 1.3}, "log10_of_the_hop's_rate_per_s": {"100 °C": {"r²SCAN": 4.6, "PBEsol": 4.3, "RPBE": 4.8, "spread": 0.5}, "400 °C": {"r²SCAN": 8.5, "PBEsol": 8.4, "RPBE": 8.7, "spread": 0.3}}, "in_r²SCAN": {"with_no_vacancy": {"distance_from_the_site_Å": 0.4, "neighbours": {"Ru": {"count": 3, "shortest_Å": 2.36, "mean_Å": 2.43}, "Ti": {"count": 6, "shortest_Å": 2.34, "mean_Å": 2.52}}, "charge_e": -1.25, "volume_Å³": 13.6, "moment_μB": 0.0}, "at_the_start": {"neighbours": {"Ru": {"count": 2, "shortest_Å": 2.31, "mean_Å": 2.36}, "Ti": {"count": 7, "shortest_Å": 2.36, "mean_Å": 2.55}}, "charge_e": -1.48, "volume_Å³": 15.4, "moment_μB": 0.0, "cell's_moment_μB": 0.4, "atoms_near": "Ru -0.06 -0.27 -2.29; Ti -1.97 0.60 -1.16; Ti -1.81 -0.33 1.52; Ti 1.08 -2.01 -0.75; Ru -1.49 -1.85 -0.43; Ti -0.47 2.20 0.98; Ti 1.08 -1.28 2.11; Ti 1.21 1.84 -1.56; Ti 2.70 0.64 0.58; Ru 2.70 -0.43 -2.12"}, "at_the_top": {"neighbours": {"Ti": {"count": 7, "shortest_Å": 2.31, "mean_Å": 2.5}}, "charge_e": -1.78, "volume_Å³": 17.7, "moment_μB": 0.0, "atoms_near": "Ti -1.12 1.97 0.44; Ti -2.03 -0.83 0.82; Ti 2.44 0.09 -0.03; Ti 0.72 1.20 -2.03; Ti 0.76 -1.81 1.59; Ti 0.48 -2.19 -1.23; Ti -2.25 0.09 -1.76; Ti -0.57 0.60 3.05; Ru 1.95 2.55 -0.09; Ru -0.56 -0.85 -3.07; Ru -2.05 -2.49 -1.12"}, "moving_most_across_the_top": "the guest", "at_the_end": {"neighbours": {"Ru": {"count": 2, "shortest_Å": 2.35, "mean_Å": 2.36}, "Ti": {"count": 6, "shortest_Å": 2.32, "mean_Å": 2.46}}, "charge_e": -1.49, "volume_Å³": 15.0, "moment_μB": 0.0}, "jump_Å": 3.15, "neighbours_left_behind": 6, "other_atoms_that_moved_over_1_Å": [], "band": [[0.0, 0.0], [0.4, 0.3], [0.9, 0.59], [1.6, 0.42], [2.1, 0.4], [2.7, 0.16], [3.1, -0.14]], "moved_with_spin": false, "rise_in_the_cell's_pressure_from_start_to_top_GPa": -0.08, "estimated_change_at_a_relaxed_volume_eV": {"barrier": -0.01}}}, {"hop": 3, "cell": 2, "between_sites_of": "Ru", "no_barrier": "From both sites the guest relaxed to within 1 Å of one place, so it makes no hop between them.", "no_binding": "The guest's places with and without the vacancy are 1.5 Å apart, so the difference between two sites might count as binding.", "doubts": ["At the start, the guest lies over 1 Å from its place in the hop of the host's own atom.", "Some of these results are doubtful; see the notes after them."], "substitution_energy_eV": {"r²SCAN": 0.81, "PBEsol": 0.71, "RPBE": 0.81}, "vacancy's_formation_energy_with_no_guest_eV": {"PBEsol": 1.84, "RPBE": 1.68}, "host_settled_by_eV": {"r²SCAN": 0.66}, "in_r²SCAN": {"with_no_vacancy": {"distance_from_the_site_Å": 0.6, "neighbours": {"Ru": {"count": 5, "shortest_Å": 2.27, "mean_Å": 2.37}, "Ti": {"count": 4, "shortest_Å": 2.39, "mean_Å": 2.62}}, "charge_e": -0.58, "volume_Å³": 10.4, "moment_μB": 0.0}, "at_the_start": {"neighbours": {"Ru": {"count": 3, "shortest_Å": 2.07, "mean_Å": 2.21}, "Ti": {"count": 4, "shortest_Å": 2.25, "mean_Å": 2.45}}, "charge_e": -0.76, "volume_Å³": 11.7, "moment_μB": 0.0, "atoms_near": "Ru -0.12 0.05 2.06; Ti -0.32 -1.32 -1.80; Ru -0.97 -1.98 0.58; Ru 1.67 0.19 -1.55; Ti 1.96 1.25 0.69; Ti -2.45 -0.08 0.16; Ti -1.18 1.61 -1.74; Ru 0.79 2.90 -1.17; Ti -1.60 1.98 2.17"}}, "notes_on_the_results": {"doubts": ["The host settled by 0.7 eV around this guest, so its cell is no longer quite the one that other guests met."]}}, {"hop": 4, "cell": 3, "between_sites_of": "Ti", "barrier_eV": {"r²SCAN": 0.3, "PBEsol": 0.3, "RPBE": 0.29}, "end_over_start_eV": {"r²SCAN": -0.23, "PBEsol": -0.27, "RPBE": -0.19}, "substitution_energy_eV": {"r²SCAN": 1.36, "PBEsol": 1.24, "RPBE": 1.28}, "binding_to_the_vacancy_eV": {"r²SCAN": 0.62, "PBEsol": 0.55, "RPBE": 0.6}, "activation_over_the_host's_own_atom_eV": {"PBEsol": -1.2, "RPBE": -1.22}, "vacancy's_formation_energy_with_no_guest_eV": {"r²SCAN": 2.28, "PBEsol": 2.26, "RPBE": 2.06}, "log10_of_the_hop's_rate_per_s": {"100 °C": {"r²SCAN": 8.9, "PBEsol": 8.9, "RPBE": 8.9, "spread": 0.0}, "400 °C": {"r²SCAN": 10.9, "PBEsol": 10.9, "RPBE": 10.9, "spread": 0.0}}, "in_r²SCAN": {"with_no_vacancy": {"distance_from_the_site_Å": 0.6, "neighbours": {"Ru": {"count": 4, "shortest_Å": 2.23, "mean_Å": 2.34}, "Ti": {"count": 4, "shortest_Å": 2.35, "mean_Å": 2.55}}, "charge_e": -0.58, "volume_Å³": 10.5, "moment_μB": 0.0}, "at_the_start": {"neighbours": {"Ru": {"count": 4, "shortest_Å": 2.1, "mean_Å": 2.26}, "Ti": {"count": 3, "shortest_Å": 2.42, "mean_Å": 2.56}}, "charge_e": -0.33, "volume_Å³": 10.1, "moment_μB": 0.0, "atoms_near": "Ru -0.56 1.52 -1.33; Ru -1.09 -1.33 1.21; Ru 1.61 1.45 0.35; Ti 0.96 0.09 2.22; Ti -1.43 -1.67 -1.32; Ru 2.35 -1.15 -0.26; Ti -2.57 0.77 0.11; Ru 1.93 0.71 -2.17; Ru 0.62 -3.08 -0.82; Ti 1.31 -2.65 1.70; Ru -0.23 -0.42 -3.56"}, "at_the_top": {"neighbours": {"Ru": {"count": 3, "shortest_Å": 2.12, "mean_Å": 2.13}, "Ti": {"count": 2, "shortest_Å": 2.39, "mean_Å": 2.39}}, "charge_e": -0.33, "volume_Å³": 10.2, "moment_μB": 0.0, "atoms_near": "Ru 2.06 0.37 -0.34; Ru -0.03 0.55 -2.06; Ru -1.12 -1.62 0.87; Ti 1.49 -0.96 1.60; Ti -2.25 -0.03 -0.81; Ru -0.52 0.45 2.86; Ru 0.80 2.90 -0.33; Ru -1.70 2.40 -0.72; Ti -0.60 -2.49 -1.62; Ru 1.67 1.67 1.93; Ti -2.50 1.40 1.99"}, "moving_most_across_the_top": "the guest", "at_the_end": {"neighbours": {"Ru": {"count": 6, "shortest_Å": 2.26, "mean_Å": 2.36}, "Ti": {"count": 3, "shortest_Å": 2.63, "mean_Å": 2.69}}, "charge_e": -0.47, "volume_Å³": 10.0, "moment_μB": 0.0}, "jump_Å": 2.39, "neighbours_left_behind": 3, "other_atoms_that_moved_over_1_Å": [], "band": [[0.0, 0.0], [0.2, 0.05], [0.3, 0.09], [0.6, 0.11], [0.8, 0.17], [1.3, 0.27], [1.6, 0.17], [2.0, -0.08], [2.3, -0.22], [2.4, -0.25]], "moved_with_spin": false, "rise_in_the_cell's_pressure_from_start_to_top_GPa": 0.1, "estimated_change_at_a_relaxed_volume_eV": {"barrier": 0.01}}}], "run_times": ["r²SCAN relaxations and elastic bands in our DFT code, for a hop into a vacancy, 4 runs (99 atoms): 27 to 46 s each on one H200.", "searches for lower electronic states, and single points in r²SCAN, PBEsol and RPBE, in our DFT code, 6 runs (99 to 100 atoms): 41 to 124 s each on one H200.", "a search for paths on the learned potential PET-MAD-S 1.6, 4 runs (99 atoms): 572 to 769 s each on 4 vCPUs (AMD EPYC).", "r²SCAN relaxations and elastic bands in our DFT code, for a hop into a vacancy, 4 runs (99 atoms): 19 to 56 s each on one H100.", "searches for lower electronic states, and single points in r²SCAN, PBEsol and RPBE, in our DFT code, 10 runs (99 to 100 atoms): 40 to 138 s each on one H100.", "r²SCAN relaxations in our DFT code, of a guest on the host's site, 4 runs (100 atoms): 274 to 524 s each on 8 vCPUs (AMD EPYC 9755).", "r²SCAN relaxation of an element's crystal in our DFT code, 3 runs (2 to 12 atoms): 8 to 12 s each on 8 vCPUs (AMD EPYC).", "PBEsol relaxation of an element's crystal in our DFT code, 3 runs (2 to 12 atoms): 7 to 9 s each on 8 vCPUs (AMD EPYC).", "RPBE relaxation of an element's crystal in our DFT code, 3 runs (2 to 12 atoms): 7 to 8 s each on 8 vCPUs (AMD EPYC)."]}